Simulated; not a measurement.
{"formula": "NaNO3", "space_group": "R-3c", "property": "surface energy and band edges", "of": {"face": "(1 0 -1 4)", "termination": "O, with NaNO at 0.74 Å beneath it as cut"}, "method": {"name": "r²SCAN on a slab, with HSE06 for the band edges that are marked so", "program": "dft", "known_error": "In our tests on ten faces, ionisation energies were on average 0.4 eV off in HSE06 and 0.8 in r²SCAN, and up to 1.1 and 1.7 too low (MgO), and seven faces' affinities 0.3 and 0.4 eV off on average, and up to 0.9 and 1.2; the surface energy is untested."}, "notes": ["The band edges are the crystal's own, and leave out the face's states in the gap.", "The cut breaks 9.8 Na–O (2.38 Å) bonds per nm², for the two new faces together.", "The slab is bare and stoichiometric. A learned potential (PET-OMat) chose its cut and starting positions, from which r²SCAN relaxed it, with its middle held. A reconstruction may have been missed.", "The remaining notes are on the crystal's structure and ground state.", "The gap in r²SCAN is typically 20 to 30% too narrow, by our tests."], "values": {"surface_energy_J_per_m2": 0.2, "ionisation_energy_eV": 6.95, "electron_affinity_eV": 3.3, "ionisation_energy_hse06_eV": 7.99, "electron_affinity_hse06_eV": 2.83, "gap_at_face_eV": 3.47, "filled_surface_states_above_valence_top_eV": 0.18, "tensile_surface_stress_averaged_over_directions_N_per_m": 0.3, "outer_atoms_move_out_from_slab_middle_A": {"O": -0.03}}, "structure": {"cell": {"a": 5.075, "c": 16.39}, "sites": [["Na", "6b", 0, 0, 0], ["N", "6a", 0, 0, 0.25], ["O", "18e", 0.2466, 0, 0.25]], "relaxed_in": "r²SCAN", "starting_structure": "a measured one from the Crystallography Open Database", "slab": {"atoms": 60, "thickness_A": 18.0, "surface_cell": {"a": 5.07, "b": 8.01, "gamma": 90.0}}}, "ground_state": {"method": "r²SCAN", "program": "dft", "energy_above_hull_meV_per_atom": 0, "magnetic_order": "none"}, "run_times": {"this_property": ["The learned potential PET-OMat, first guess at the structure, which DFT may not use (10 atoms): 11 s on 4 vCPUs (Intel Xeon).", "The learned potential PET-OMat, screening and relaxations of candidate slabs, 3 runs (at most 128 atoms): from 84 s (1 face) to 6.6 min (13 faces) on 16 vCPUs (Intel Xeon), summing to 9.6 min.", "r²SCAN relaxation in a fixed cell, 6 runs (8 k-points, cell with vacuum): from 15 s (40 atoms, 5 steps) to 54 s (100 atoms, 7 steps) on 16 vCPUs (AMD EPYC), summing to 3.3 min.", "r²SCAN single point, 8 runs (cell with vacuum): from 9 s (60 atoms, 6 k-points) to 34 s (100 atoms, 8 k-points) on 16 vCPUs (AMD EPYC), summing to 2.5 min.", "r²SCAN single point, 4 runs: from 7 s (10 atoms, 108 k-points) to 16 s (40 atoms, 6 k-points, cell with vacuum) on 4 vCPUs, summing to 46 s.", "r²SCAN single point with band energies, 3 runs (cell with vacuum): from 36 s (60 atoms, 12 k-points, bands at 22 k-points) to 67 s (100 atoms, 8 k-points, bands at 22 k-points) on 16 vCPUs (AMD EPYC), summing to 2.8 min.", "r²SCAN single point with band energies, 2 runs (10 atoms, bands at 1 k-point): 5 s (50 k-points) and 7 s (4×4×4 k-mesh) on 4 vCPUs (AMD EPYC).", "HSE06 single point with band energies (10 atoms, 50 k-points, bands at 1 k-point): 9 s on 16 vCPUs (AMD EPYC).", "HSE06 single point, 3 runs (6 k-points, cell with vacuum): from 34 s (40 atoms) to 63 s (60 atoms) on 16 vCPUs (AMD EPYC), summing to 2.5 min.", "Together these used 5.6 vCPU-hours.", "These runs were for 3 cuts of its faces together."]}}